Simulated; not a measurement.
{"formula": "ZnInAlTe3Se", "space_group": "P1", "property": "Raman spectrum", "method": {"name": "harmonic modes at Γ, from force constants by displacements in r²SCAN+rVV10, and Born charges and Raman tensors by perturbation theory in r²SCAN, with Placzek's formula for a powder's areas at 532 nm and 300 K, off resonance", "program": "The DFT code, with our own scripts for the modes, their symmetries and their areas", "known_error": "In our tests on 40 insulators, half of 110 measured Raman lines were met within 1.4%, and nine in ten within 7%; the line of largest area was the one that is measured strongest in 8 of 10 crystals (whose spectra we took from memory), and no efficiency was set against a measured one."}, "notes": ["Strongest means of largest area. Widths aren't calculated, and a narrow line may stand taller.", "Only a few kinds of bond are examined in naming a mode's motion, so it may also stretch others.", "Stability away from Γ wasn't calculated.", "The values leave out spin–orbit coupling.", "The remaining notes are on the crystal's structure and ground state.", "The gap in r²SCAN+rVV10 is typically 20 to 30% too narrow, by our tests.", "With spin–orbit coupling a gap in r²SCAN+rVV10 is usually too narrow, so it needn't be nearer the real one than the gap without."], "caution": "Some of these results are doubtful; see the notes after them.", "values": {"lines_allowed_by_symmetry": 18, "strongest_line_cm-1": 112, "strongest_line_percent_of_area": 46, "strongest_line_efficiency_1e-9_per_cm_per_sr": 8200, "total_efficiency_1e-9_per_cm_per_sr": 18000, "lines": [{"frequency_cm-1": 60, "symmetry": "A", "area_percent_of_strongest": "<1", "kinetic_energy_and_motion": "Te 49%, Zn 21%, In 19%"}, {"frequency_cm-1": 60, "symmetry": "A", "area_percent_of_strongest": "<1", "kinetic_energy_and_motion": "Te 49%, In 21%, Zn 19%"}, {"frequency_cm-1": 78, "symmetry": "A", "area_percent_of_strongest": 3, "kinetic_energy_and_motion": "Te 74%"}, {"frequency_cm-1": 81, "symmetry": "A", "area_percent_of_strongest": 6, "kinetic_energy_and_motion": "Te 52%, Zn 25%"}, {"frequency_cm-1": 84, "symmetry": "A", "area_percent_of_strongest": 8, "kinetic_energy_and_motion": "Te 59%, In 19%"}, {"frequency_cm-1": 92, "symmetry": "A", "area_percent_of_strongest": 43, "kinetic_energy_and_motion": "Te 48%, Se 23%, In 21%"}, {"frequency_cm-1": 112, "symmetry": "A", "area_percent_of_strongest": 100, "kinetic_energy_and_motion": "Te 57%, Se 39%"}, {"frequency_cm-1": 142, "symmetry": "A", "area_percent_of_strongest": 23, "kinetic_energy_and_motion": "Te 74%, Se 18%"}, {"frequency_cm-1": 155, "symmetry": "A", "area_percent_of_strongest": 13, "kinetic_energy_and_motion": "Te 70%, Se 22%"}, {"frequency_cm-1": 164, "symmetry": "A", "area_percent_of_strongest": 3, "kinetic_energy_and_motion": "Zn 60%, Te 27%"}, {"frequency_cm-1": 166, "symmetry": "A", "area_percent_of_strongest": 3, "kinetic_energy_and_motion": "Zn 65%, Te 32%"}, {"frequency_cm-1": 168, "symmetry": "A", "area_percent_of_strongest": 7, "kinetic_energy_and_motion": "Te 52%, In 43%"}, {"frequency_cm-1": 177, "symmetry": "A", "area_percent_of_strongest": 1, "kinetic_energy_and_motion": "In 55%, Te 44%"}, {"frequency_cm-1": 187, "symmetry": "A", "area_percent_of_strongest": 3, "kinetic_energy_and_motion": "Zn 51%, Se 33%; stretches Zn–Se"}, {"frequency_cm-1": 195, "symmetry": "A", "area_percent_of_strongest": 2, "kinetic_energy_and_motion": "Se 60%, In 35%"}, {"frequency_cm-1": 301, "symmetry": "A", "area_percent_of_strongest": "<1", "kinetic_energy_and_motion": "Al 88%"}, {"frequency_cm-1": 305, "symmetry": "A", "area_percent_of_strongest": "<1", "kinetic_energy_and_motion": "Al 88%"}, {"frequency_cm-1": 337, "symmetry": "A", "area_percent_of_strongest": 1, "kinetic_energy_and_motion": "Al 84%; stretches Al–Se"}], "optical_modes_by_where_symmetry_allows_them": {"Raman and infrared": "18A"}, "mean_electronic_permittivity": 7.76}, "structure": {"cell": {"a": 5.923, "b": 5.919, "c": 7.312, "alpha": 66.11, "beta": 66.42, "gamma": 89.5}, "sites": [["Zn", "1a", 0, 0, 0], ["In", "1a", 0.7546, 0.2362, 0.4863], ["Al", "1a", 0.5191, 0.4771, 0.0029], ["Te", "1a", 0.1608, 0.6351, 0.2533], ["Te", "1a", 0.3626, 0.401, 0.7401], ["Te", "1a", 0.9152, 0.8378, 0.7411], ["Se", "1a", 0.6182, 0.1055, 0.2369]], "relaxed_in": "r²SCAN+rVV10", "starting_structure": "a calculated one from the Open Quantum Materials Database"}, "ground_state": {"method": "r²SCAN+rVV10", "program": "dft", "energy_above_hull_meV_per_atom": 32, "magnetic_order": "none"}, "notes_on_the_results": {"notes": ["In the vibration at 112 cm⁻¹, with the largest move of an atom taken as 0.1 Å, the first-order changes of length include +0.02 Å for Al–Se (2.42 Å long), +0.03 Å for Zn–Se (2.49 Å long), +0.01 to +0.02 Å for Al–Te (2.62 to 2.64 Å long), +0.02 Å for In–Se (2.63 Å long), +0.03 to +0.04 Å for Zn–Te (2.65 to 2.67 Å long, and changing most at 2.67) and +0.03 Å for In–Te (2.78 to 2.80 Å long).", "For the three strongest lines, the sites with at least 15% of the kinetic energy are: Se (39%), Te1 (22%), Te2 (18%) and Te3 (17%) in the A line at 112 cm⁻¹; Te2 (26%), Se (23%), In (21%) and Te3 (17%) in the A line at 92 cm⁻¹; Te1 (30%), Te2 (23%), Te3 (21%) and Se (18%) in the A line at 142 cm⁻¹. An element's sites are numbered in the structure's order.", "With a least direct gap of only 1.72 eV in r²SCAN+rVV10, the Raman strengths are rough, and in our test a gap of 1.2 eV gave ZnO the wrong strongest line. They grow fast as a gap narrows, so any error in the gap shows in them, and a laser of 2.33 eV that is near the real gap, or above it, gives other strengths, by resonance.", "Polar modes are given at their transverse frequencies, with only the Raman area that is scattered within about 15 cm⁻¹ of those. Their longitudinal and oblique waves scatter at other frequencies, up to 350 cm⁻¹, and are left out of the lines, the total and the shares."]}, "run_times": {"this_property": ["r²SCAN+rVV10 finite-difference Γ-point phonons with their ground state (7 atoms, 96 k-points): 3.6 min on 16 vCPUs (Intel Xeon).", "r²SCAN DFPT permittivity and Born charges with their ground state (7 atoms, 96 k-points, 245-point k-mesh for the density and further k-points of its own for the field's response): 3.6 min on 16 vCPUs (Intel Xeon).", "r²SCAN DFPT Raman tensors and χ⁽²⁾ with their ground state (7 atoms, 4×4×4 k-mesh, 448-point k-mesh for the density and further k-points of its own for the field's response): 14 min on 16 vCPUs (Intel Xeon).", "Together these used 5.8 vCPU-hours."]}}